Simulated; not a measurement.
{"formula": "C12H8Br2O", "space_group": "Ccc2", "property": "refractive index and optical absorption", "method": {"name": "r²SCAN+rVV10 by independent particles, moved to HSE06's gap, without excitons, local fields, phonons or spin–orbit coupling", "program": "dft", "known_error": "In our tests on three crystals of molecules or rare-gas atoms the refractive index was 6 to 9% too high, partly because their relaxed cells are denser than the measured ones."}, "notes": ["Local fields, which are strong in a molecule or a molecular ion, would lower the index most along its bonds, and can halve the birefringence, though they hardly changed a carbonate's.", "The onsets rest on HSE06's gap, which is too narrow in such crystals, and leave out excitons, which lower a real edge and so take back much of that error, or reverse it. In our two tests, that gap lay 0.3 and 0.4 eV above the measured edge of absorption.", "The remaining notes are on the crystal's structure and ground state.", "In a crystal of molecules, the gap in r²SCAN+rVV10 was typically 35 to 45% narrower than by G₀W₀ in our tests."], "structure": {"cell": {"a": 7.286, "b": 26.495, "c": 5.613}, "sites": [["C", "8d", 0.1581, 0.15, 0], ["C", "8d", 0.1639, 0.198, 0.1001], ["C", "8d", 0.17, 0.3359, 0.437], ["C", "8d", 0.1779, 0.384, 0.3384], ["C", "8d", 0.2367, 0.1096, 0.1193], ["C", "8d", 0.2504, 0.2047, 0.3187], ["H", "8d", 0.0904, 0.1442, 0.8308], ["H", "8d", 0.1042, 0.3298, 0.6077], ["H", "8d", 0.099, 0.2293, 0.0094], ["H", "8d", 0.1176, 0.4157, 0.4313], ["O", "4c", 0.25, 0.25, 0.4397], ["Br", "8d", 0.2263, 0.045, 0.9738]], "relaxed_in": "r²SCAN+rVV10", "starting_structure": "a measured one from the Crystallography Open Database"}, "values": {"refractive_index_at_long_wavelengths": 1.82, "electronic_permittivity": 3.32, "refractive_index_at_589_nm": 1.88, "refractive_index_at_589_nm_by_polarisation": {"along a": 1.65, "along b": 2.09, "along c": 1.87}, "birefringence_at_long_wavelengths": 0.389, "birefringence_at_589_nm": 0.44, "abbe_number": 21, "onset_of_direct_absorption_at_1_per_μm_eV": 4.3, "onset_above_band_gap_eV": 0.11, "onset_of_direct_absorption_at_10_per_μm_eV": 4.62, "direct_absorption_at_589_nm_per_μm": 0, "efficiency_of_an_ideal_solar_cell_0.5_μm_thick_by_direct_absorption_percent": 0.0}, "ground_state": {"method": "r²SCAN+rVV10", "program": "dft", "energy_above_hull_meV_per_atom": 232, "magnetic_order": "none"}, "notes_on_the_results": {"notes": ["Every transition is moved up by 0.79 eV, which makes the least direct gap 4.24 eV, as in HSE06. The band gap in HSE06 is 4.19 eV, and without phonons nothing is absorbed between the two.", "The transition across r²SCAN+rVV10's least direct gap, at Γ, is weak: its Kane energy 2|p|²/m is 0.08 eV, as a mean over polarisations (0.24 along a, 0.00 along b and 0.00 along c). The first transition at that point whose mean Kane energy is 1 eV or more lies 0.95 eV higher.", "Some polarisation reaches 1 per μm at 4.27 eV, and at 4.59 eV all of them do, a spread of 0.32 eV. By axis, it is first reached at 4.27 eV along a, 4.30 eV along b and 4.59 eV along c.", "Up to 11 eV, the mean ε₂, smoothed by 0.1 eV, has peaks of 3.7 at 4.9 eV, 5.3 at 6.0 eV, 3.3 at 6.6 eV and 3.9 at 9.7 eV.", "The remaining notes are on the crystal's structure and ground state.", "Its volume ends 8% smaller than in the measured structure from which it began. The calculation leaves out thermal and zero-point expansion."]}, "run_times": {"this_property": ["HSE06 single point with band energies (46 atoms, 12 k-points, bands at 5 k-points): 25 s on 16 vCPUs (AMD EPYC).", "r²SCAN+rVV10 single point with independent-particle optics (46 atoms, 36 k-points, 199 bands, k·p interpolation between the k-points): 42 s on 16 vCPUs (AMD EPYC).", "r²SCAN+rVV10 single point with independent-particle optics (46 atoms, 36 k-points, 1 k-point for the optics, 68 empty bands): 19 s on 16 vCPUs (AMD EPYC).", "Together these used 23 vCPU-minutes."]}}